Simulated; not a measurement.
{"formula": "Sr2PtAu", "space_group": "P4/mmm", "property": "electric field gradients and quadrupole couplings", "method": {"name": "r²SCAN", "program": "dft", "known_error": "These runs use's own PAW data, which differ from the ground state's."}, "notes": ["The gradients are for atoms at rest. Vzz is the tensor's principal value of largest size. A coupling is the size of eQVzz/h, for the isotope's tabulated quadrupole moment Q (Stone, IAEA, INDC(NDS)-0833, 2021).", "Spin–orbit coupling is left out, which can move the gradients at and beside Pt and Au. In our tests it moved some heavy elements' by next to nothing, and Bi's in Bi₂Se₃ by over half.", "We haven't compared a gradient at Pt with measurement, so the known error doesn't cover it."], "caution": "Some of these results are doubtful; see the notes after them.", "values": {"sites": {"Sr": {"Vzz_1e21_V_per_m2": 0.09, "asymmetry": 0.0, "isotope": "87Sr", "quadrupole_coupling_size_MHz": 0.687, "highest_NQR_line_MHz": 0.115}, "Pt": {"Vzz_1e21_V_per_m2": 0.61, "asymmetry": 0.0}, "Au": {"Vzz_1e21_V_per_m2": 2.81, "asymmetry": 0.0, "Vzz_axis": "along c", "isotope": "197Au", "quadrupole_coupling_size_MHz": 37.2, "highest_NQR_line_MHz": 18.6}}}, "structure": {"cell": {"a": 3.73, "c": 7.489}, "sites": [["Sr", "2g", 0, 0, 0.2366], ["Pt", "1c", 0.5, 0.5, 0], ["Au", "1d", 0.5, 0.5, 0.5]], "relaxed_in": "r²SCAN", "starting_structure": "a calculated one from the Open Quantum Materials Database"}, "ground_state": {"method": "r²SCAN", "program": "dft", "energy_above_hull_meV_per_atom": 70, "magnetic_order": "none"}, "notes_on_the_results": {"notes": ["By Löwdin's projections in the DFT code, Au's d orbitals hold 9.72 electrons, and dxy + dx²−y² − (dxz + dyz)/2 − dz² is 0.00, with z along the axis of Vzz. These counts move charge from anions to cations, so they compare only between sites with like neighbours, and to about 0.03 electron. A positive imbalance makes Vzz more positive, but uneven p orbitals, which aren't counted, often outweigh it.", "The gradient at Pt is what is left of large parts that cancel.", "The gradient at Au is less sure than the known error says. Those of linear gold(I) were 11 to 38% too small, and those of square-planar gold(III) up to 1.9 mm/s off, most of all where the measured one is near zero.", "At Sr and Pt, a coarser mesh of k-points may change the gradient by up to a quarter, or by 0.04 × 10²¹ V/m² where it is small.", "The remaining notes are on the crystal's structure and ground state.", "The crystal lies 70 meV per atom above another structure of this formula, one from Alexandria in space group P2_1/m."]}, "run_times": {"this_property": ["r²SCAN single point with electric field gradients (4 atoms, 9,702 k-points): 65 s on 4 vCPUs (Intel Xeon).", "r²SCAN single point with electric field gradients on a coarser k-mesh as a check (4 atoms, 3,872 k-points): 63 s on 4 vCPUs (Intel Xeon).", "r²SCAN single point (4 atoms, 1,944 k-points): 23 s on 4 vCPUs (Intel Xeon).", "Together these used 10 vCPU-minutes."]}}